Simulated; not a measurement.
{"formula": "La4Te3S4", "space_group": "C2/m", "property": "Seebeck coefficient against doping and temperature", "of": {"carriers": "electrons"}, "method": {"name": "Boltzmann equation at a constant relaxation time, on HSE06's bands with spin–orbit coupling, as our own script fitted them to its levels and r²SCAN's", "program": "The DFT code and BoltzTraP2 26.3.1", "known_error": "In our only tests with gaps over 1 eV in r²SCAN, on three oxides and TiCoSb, whose gaps reach 2.2 eV, it fell short of all 14 measured coefficients, typically by a third."}, "notes": ["BoltzTraP2 interpolated the bands from 530 k-points that symmetry leaves distinct, and misses further points near the edges by about 1 meV.", "Each mass is that of one parabolic band with as many electrons and the same conductivity or Seebeck coefficient.", "While one sign of carrier conducts, the coefficient depends on how the relaxation time changes with energy, and not on its length. The second set of values has scattering in proportion to the density of states, which in doped crystals missed measurements by more, nearly always falling short, and sometimes had the wrong sign.", "The highest power factor is sought among the dopings of 10¹⁷ to 10²¹ per cm³ that give the coefficient the carriers' own sign, and leave the Fermi level within 0.5 eV of the gap.", "Doping only moves the Fermi level in the static crystal's bands, which is crude at 10²¹ per cm³. Phonon drag and polarons are left out, and whether the crystal can be so doped or so heated isn't calculated.", "The remaining notes are on the crystal's structure and ground state.", "The gap in r²SCAN+rVV10 is typically 20 to 30% too narrow, by our tests."], "caution": "Some of these results are doubtful; see the notes after them.", "values": {"net_doping_per_cm3": [1e+18, 1e+19, 1e+20, 1e+21], "seebeck_coefficient_microvolt_per_K": {"300 K": [-607, -411, -230, -63], "600 K": [-691, -493, -296, -98], "900 K": [-721, -523, -324, -124]}, "seebeck_coefficient_with_scattering_by_density_of_states_microvolt_per_K": {"300 K": [-490, -297, -141, -75], "600 K": [-640, -443, -256, -96], "900 K": [-695, -497, -302, -114]}, "seebeck_coefficient_by_axis_microvolt_per_K": {"best conducting": {"300 K": [-620, -423, -240, -62], "600 K": [-693, -494, -296, -93], "900 K": [-717, -518, -319, -113]}, "second": {"300 K": [-529, -334, -159, -106], "600 K": [-694, -497, -312, -185], "900 K": [-792, -594, -401, -225]}, "third": {"300 K": [-542, -346, -161, -39], "600 K": [-635, -438, -244, -83], "900 K": [-684, -486, -290, -109]}}, "conductivity_over_relaxation_time_1e18_per_ohm_m_s": {"300 K": [0.053, 0.53, 5.1, 45], "600 K": [0.047, 0.47, 4.6, 41], "900 K": [0.042, 0.42, 4.1, 37]}, "conductivity_over_relaxation_time_by_axis_1e18_per_ohm_m_s": {"best conducting": {"300 K": [0.14, 1.4, 14, 130], "600 K": [0.13, 1.3, 13, 110], "900 K": [0.11, 1.1, 11, 98]}, "second": {"300 K": [0.014, 0.13, 1.0, 5.1], "600 K": [0.0082, 0.081, 0.77, 7.6], "900 K": [0.0088, 0.088, 0.88, 10]}, "third": {"300 K": [0.0095, 0.093, 0.77, 2.7], "600 K": [0.005, 0.049, 0.45, 2.7], "900 K": [0.0036, 0.036, 0.34, 2.5]}}, "fermi_level_above_the_conduction_band_bottom_eV": {"300 K": [-0.1, -0.04, 0.02, 0.14], "600 K": [-0.28, -0.16, -0.04, 0.13], "900 K": [-0.47, -0.29, -0.11, 0.12]}, "conductivity_mass_in_electron_masses": {"300 K": [0.53, 0.53, 0.55, 0.63], "600 K": [0.6, 0.6, 0.61, 0.69], "900 K": [0.67, 0.68, 0.68, 0.77]}, "seebeck_mass_in_electron_masses": {"300 K": [2.4, 2.5, 2.7, 2.1], "600 K": [2.3, 2.3, 2.3, 1.8], "900 K": [1.9, 1.9, 1.9, 1.6]}, "highest_power_factor_over_relaxation_time_1e10_W_per_m_K2_s": {"300 K": 35, "600 K": 56, "900 K": 67}, "doping_at_that_power_factor_per_cm3": {"300 K": 3e+20, "600 K": 4e+20, "900 K": 5e+20}, "seebeck_coefficient_at_that_power_factor_microvolt_per_K": {"300 K": -148, "600 K": -178, "900 K": -188}, "gap_of_these_bands_eV": 2.35}, "structure": {"cell": {"a": 7.026, "b": 14.578, "c": 7.009, "beta": 100.59}, "sites": [["La", "8j", 0.2425, 0.3416, 0.7464], ["Te", "2a", 0, 0, 0], ["Te", "4i", 0.3696, 0, 0.6298], ["S", "4g", 0, 0.2759, 0], ["S", "4h", 0, 0.2184, 0.5]], "relaxed_in": "r²SCAN+rVV10", "starting_structure": "a guess, made by putting other elements into another crystal's structure, and relaxing or resizing it with learned potentials"}, "ground_state": {"method": "r²SCAN+rVV10", "program": "dft", "energy_above_hull_meV_per_atom": 28, "magnetic_order": "none"}, "notes_on_the_results": {"notes": ["The bands are r²SCAN's, corrected by a fit to HSE06's own levels at 36 k-points. Near the edges the fit misses a point that is left out of it by about 6 meV, on average.", "The bands have a gap of 2.35 eV, against a gap of 1.93 eV in r²SCAN with spin–orbit coupling. HSE06 places f bands only roughly, so these results would be unreliable if the narrow f bands of La lay near a band edge, which this calculation doesn't tell.", "Within 0.3 eV of their bottom, the conduction bands have minima at a point near k = (0.25, 0.98, −0.25) (2 valleys) and at the zone-boundary point k = (0, 0, 0.5) (one valley, 0.03 eV higher). Here k is in the reciprocal axes of the conventional cell. Valleys with a barrier of under 15 meV between them count as one.", "The values without an axis are for grains of all orientations side by side. In so low a symmetry the axes are the conductivity's principal ones, which are found anew at each doping and temperature. It can conduct under 5% as well along the second and along the third as it does at best, so the coefficient there is of little use."]}, "run_times": {"this_property": ["r²SCAN single point, 2 runs (11 atoms): 11 s (32 k-points) and 29 s (135 k-points) on 4 vCPUs (AMD EPYC).", "r²SCAN single point with band energies, 2 runs (11 atoms, 32 k-points): 10 s (bands at 53 k-points) and 13 s (bands at 73 k-points) on 16 vCPUs (AMD EPYC).", "r²SCAN single point with band energies (11 atoms, 32 k-points, bands at 15 k-points): 15 s on 4 vCPUs (AMD EPYC).", "r²SCAN+SOC single point with band energies, 9 runs (11 atoms, 32 k-points): from 14 s (bands at 6 k-points) to 1.9 min (bands at 110 k-points) on 16 vCPUs, summing to 7.7 min.", "Gaussian-process model of a hybrid's correction to the bands, 3 runs: 2 to 3 s each on 4 vCPUs (AMD EPYC), summing to 8 s.", "HSE06+SOC single point with band energies, 2 runs (11 atoms, 12 k-points, light settings): 3.0 min (bands at 12 k-points) and 3.8 min (bands at 18 k-points) on 16 vCPUs (Intel Xeon).", "BoltzTraP2, band interpolation and Boltzmann transport (11 atoms, 11 bands, 530 irreducible k-points): 5 s on 4 vCPUs (AMD EPYC).", "BoltzTraP2, band interpolation and search for valleys (11 atoms, 11 bands, 530 irreducible k-points): 3 s on 4 vCPUs (AMD EPYC).", "Together these used 4.0 vCPU-hours."]}}